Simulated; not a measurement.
{"formula": "Sr2Bi2O7", "space_group": "Imma", "property": "point defect", "of": {"defect": "Sn on Bi's site", "site": ["Bi", "4d", 0.25, 0.25, 0.75]}, "method": {"name": "r²SCAN supercell at one k-point, searched from several starting structures in PBEsol, corrected for its size, and set against HSE06's band edges", "program": "VASP 6.6.1, with our DFT code for the band edges and the permittivity, and pydefect 0.10.1 for the correction", "known_error": "Twenty-four acceptors' levels were 0.26 eV from measured ones on average, and mostly too deep, and localised holes were up to 0.8 eV too deep; formation energies were 0.5 eV off for Schottky and Frenkel pairs, nearly all in halides, and a like calculation of neutral oxygen vacancies was 0.8 eV off."}, "caution": "Some of these results are doubtful; see the notes after them.", "values": {"host_band_gap_eV": 1.67, "stable_charges": [1, 0, -1], "transition_levels": [{"charges": "+1/0", "above_valence_band_eV": 0.63, "below_conduction_band_eV": 1.04}, {"charges": "0/-1", "above_valence_band_eV": 0.67, "below_conduction_band_eV": 1.0, "kind": "hole localised at the defect"}], "formation_energy_with_fermi_level_at_valence_band_top_eV": {"+1": 0.96, "0": 1.59, "-1": 2.27}, "formation_energy_with_fermi_level_in_mid_gap_eV": 1.43, "growth_for_these_energies": {"chemical_potentials_from_elements_at_0_K_eV": {"Sn": -4.77, "Bi": -2.34}, "in_equilibrium_with": ["solid SrBiO₃ from the Materials Project", "solid SrSnO₃ from the Materials Project"]}, "unpaired_electrons": {"+1": 0, "0": 1, "-1": 0}, "capture_of_a_carrier": {"charge_before": 0, "captures": "electron", "zero_phonon_line_eV": 1.0, "relaxation_energy_eV": 0.68, "mean_phonon_energy_meV": 42, "huang_rhys_factor": 16.0, "classical_barrier_to_nonradiative_capture_eV": 0.04, "emission_peak_if_radiative_eV": null, "emission_width_at_300_K_eV": null}}, "structure": {"cell": {"a": 7.814, "b": 10.811, "c": 7.892}, "sites": [["Sr", "4a", 0, 0, 0], ["Sr", "4c", 0.25, 0.25, 0.25], ["Bi", "4b", 0, 0, 0.5], ["Bi", "4d", 0.25, 0.25, 0.75], ["O", "4e", 0, 0.25, 0.8526], ["O", "8h", 0, 0.0949, 0.2747], ["O", "16j", 0.2115, 0.1185, 0.5599]], "relaxed_in": "r²SCAN", "starting_structure": "a guess, made by putting other elements into another crystal's structure, and relaxing or resizing it with learned potentials"}, "ground_state": {"method": "r²SCAN", "program": "our DFT code", "energy_above_hull_meV_per_atom": 0, "magnetic_order": "none"}, "notes_on_the_results": {"notes": ["Charges from +1 to −1 were calculated, in a supercell of 88 atoms whose images lie 11.1 Å apart. There, at one mean-value k-point, away from Γ, VASP relaxed ten defect structures with PBEsol, and then, with r²SCAN, the best at each charge that the defect held. A relaxation stops, often at its first step in the second functional, once it is predicted to gain under 4 meV more in the first or 8 meV in the second, and that gain is counted. One that runs out of steps may have up to 50 meV left. The size correction (after Kumagai and Oba) uses a static permittivity of 15 to 24 by axis. Of two sites it is on the one that is lowest at a charge of −1, by 0.40 eV in PBEsol. Its other charges were started only there, and on another site its levels may differ.", "Aligned by the mean electrostatic potential, HSE06's valence-band top lies 0.79 eV below r²SCAN's, and its conduction-band bottom 0.14 eV above r²SCAN's, whose gap is 0.74 eV with the supercell's settings. These values leave out spin–orbit coupling, which widens the ground state's gap by 0.04 eV. Unless it is said below, a deep level stays put while those edges move, so its depth changes by that edge's shift.", "At the level (0/−1) the hole is localised on a single O (one with 1 Bi, 1 Sn and 2 Sr neighbours). Its energy is taken from the orbital that it empties, in the distorted cell with that orbital filled, since r²SCAN would spread it out, and moves with the valence-band top from r²SCAN to HSE06.", "At a charge of −1, it has 6 O at 2.05 to 2.08 Å, where Bi had 6 O at 2.09 to 2.11 Å. At a charge of +1, it has 6 O at 1.97 to 2.15 Å, where Bi had 6 O at 2.09 to 2.11 Å, and 2 O atoms have moved 0.6 to 0.8 Å off their sites, and two O have formed a bond of 1.56 Å. At a charge of 0 the defect has the localised hole. 57% of its orbital is on one O, with 27% in all on two more O nearby. The first O's bond to Sn, of 2.06 Å, lengthens by 0.04 Å, its bond to Bi, of 2.12 Å, lengthens by 0.05 Å, and its 2 bonds to Sr, of 2.61 to 2.79 Å, lengthen by between 0.09 and 0.32 Å.", "By these energies the crystal can't form from O₂ at 1000 K and 1 bar (−1.10 eV for O), so the growth that needs the least of that gas is taken, whether or not it is the best.", "At a charge of 0 the defect can capture an electron from the conduction-band bottom, which frees 1.00 eV. The atoms then move, by 3.0 amu^½ Å in mass-weighted distance, and give 0.68 eV to phonons, so the emission peaks at 0.32 eV. Of that relaxation, 0.24 eV is the correction for the cell's size, mostly for the ions' polarisation beyond it. The motion and its forces are only those within the cell. By the forces that set off that motion, the phonons' mean energy is 42 meV, and so the Huang–Rhys factor is 16. That makes the band 0.40 eV wide at half its height in the cold, and 0.48 eV at 300 K. The two states' parabolas cross 0.04 eV up, which is the classical barrier to capture without light. Any error in HSE06's gap passes into these energies. Stiff modes rule the phonons' mean energy, so the Huang–Rhys factor is a lower bound. By these energies so much of what the capture frees goes to phonons that it would hardly give light, so its peak and width are only for information. In our tests in GaN, this method's emission peaks were 0.15 to 0.9 eV too low.", "By this method a hole also traps itself in the perfect crystal, by 0.34 eV, so no more than the rest of its depth binds it to the defect.", "The charge 0 is stable by only 0.02 eV, which is within this method's error, so it may not be stable at all. This Sn has no valence electron left to give once the defect's charge is −1, so at +1 the further holes are on the host's atoms. Only the nearest neighbours are listed, so longer bonds may be left out.", "The remaining notes are on the crystal's structure and ground state.", "At its size, the gap in r²SCAN is typically 20 to 40% too narrow, by our tests, and can be under half the real one."]}, "run_times": {"this_property": ["Our DFT code, r²SCAN single point (22 atoms, 3×3×3 k-mesh): 12 s on 4 vCPUs (AMD EPYC).", "Our DFT code, HSE06 single point with band energies (22 atoms, 48 k-points, bands at 3 k-points): 16 min on 16 vCPUs (AMD EPYC).", "Our DFT code, r²SCAN single point with band energies (22 atoms, 4×4×4 k-mesh, bands at 4 k-points): 23 s on 4 vCPUs (AMD EPYC).", "Our DFT code, r²SCAN DFPT Γ-point phonons, permittivity and Born charges with their ground state (22 atoms, 4×4×4 k-mesh, further k-points of its own for the field's response): 2.1 min on 16 vCPUs (AMD EPYC).", "pydefect, finite-size charge corrections, 15 runs: 2 to 4 s each on 4 vCPUs (AMD EPYC), summing to 48 s.", "Its runs, timed or not, include those on the perfect crystal, and any on an element, but not those behind its hull of competing phases."]}}